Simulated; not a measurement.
{"formula": "Ca4Ag3F12", "space_group": "Im-3", "property": "orbital make-up of the electronic states", "method": {"name": "r²SCAN, with Löwdin's projections of the states", "program": "our DFT code", "known_error": "In our tests on 61 crystals, our DFT code and VASP agreed within 0.05 eV on a centre and 1 point on a share nine times in ten, but another choice of orbitals often changes a share by 10 to 60% of itself, and typically moves a centre by 0.1 eV, or by 0.3 for an early metal's d and 0.7 for a metal's p."}, "notes": ["Our DFT code projects the states on free atoms' orbitals, made orthogonal by Löwdin's method, and our own script averages over energy, so counts and shares are approximate.", "A shell's centre is the mean energy of the middle 80% of its filled states, over all its element's atoms, and its marks are the means around their 10% and 90% points. Its count includes its share of the bonds, so a formally empty shell has one too.", "What a shell has below the lowest energy that is counted, as in the 2s bands of N, O and F, is left out, so its count can be short.", "Energies are from the Fermi level, and states are counted down to −12 eV. A shell may have gaps between its marks, so its centre is a mean and needn't be a level. Weight in a distant band can pull a mark far out, and the centre too.", "Densities of states are of both spins, and are converged to about 5%, except beside narrow peaks and in dips. Those at the Fermi level are averaged over about 0.1 eV, so beside a steep edge they take in its tail.", "The rest of the states lies in shells that aren't named, such as most elements' outer s, or in no orbital, as between the atoms. Most metals' empty p shells aren't projected on, so their neighbours' counts and shares take in part of that weight.", "The empty d shell of Ca is projected on for the shares, and not for the counts.", "The d shell of Ca is wide enough to take in part of the neighbours' states, so its weight at the Fermi level can be too high.", "The remaining notes are on the crystal's structure and ground state.", "Without a U, r²SCAN can turn an insulating oxide or halide with moments into a metal.", "r²SCAN can give a metal moments that are too large, or that the real one lacks, and can choose the wrong order."], "caution": "The crystal's structure or ground state is in some doubt; see the notes after the results.", "values": {"filled_shells": {"Ag 4d": {"electrons_per_atom": 9.7, "centre_eV": -1.98, "lower_mark_eV": -4.3, "upper_mark_eV": -0.8}, "F 2p": {"electrons_per_atom": 5.8, "centre_eV": -3.7, "lower_mark_eV": -4.6, "upper_mark_eV": -2.5}}, "states_at_the_fermi_level_per_eV_per_atom": 0.79, "mean_states_per_eV_per_atom_in_ranges_from_the_fermi_level": {"−1.5 to 0 eV": 0.36, "−0.3 to 0 eV": 0.35, "0 to 0.3 eV": 0.18, "0 to 1.5 eV": 0.035}, "shares_at_the_fermi_level_percent": {"Ag 4d": 68, "F 2p": 29, "Ca 3d": 1, "the rest": 2}, "states_at_the_fermi_level_per_eV_per_atom_of_its_element": {"Ag 4d": 3.42, "Ca 3d": 0.036, "F 2p": 0.37}}, "structure": {"cell": {"a": 8.499}, "sites": [["Ag", "6b", 0, 0.5, 0.5], ["Ca", "8c", 0.25, 0.25, 0.25], ["F", "24g", 0, 0.1914, 0.3156]], "relaxed_in": "r²SCAN", "starting_structure": "a calculated one from the Alexandria database"}, "ground_state": {"method": "r²SCAN", "program": "our DFT code", "energy_above_hull_meV_per_atom": 82, "magnetic_order": "ferromagnetic", "kind_of_order_is_decided_in_this_method": false}, "notes_on_the_results": {"notes": ["Within 1.5 eV of the Fermi level the density of states, per eV and atom and averaged over about 0.1 eV, is highest (1.20) at −1.40 eV. It stays above half of that from −2.03 to −1.27 eV, which reaches beyond those 1.5 eV. Within 1.5 eV of the Fermi level it is lowest (0.000) at the upper end of that range.", "The remaining notes are on the crystal's structure and ground state.", "The magnetic order is undecided, since the lowest states are too close to rank with confidence."]}, "run_times": {"this_property": ["Our DFT code, r²SCAN single point with density of states, 2 runs (19 atoms, 6×6×6 k-mesh, 11×11×11 k-mesh for the density of states, spin-polarised): 43 s each on 16 vCPUs (AMD EPYC).", "Of these, the runs added for the analysis of the shells (methods run: r²SCAN) used 11 vCPU-minutes.", "Of these, the runs added for the analysis of the Fermi level (methods run: r²SCAN) used 11 vCPU-minutes.", "A calculation may also rest on runs that weren't added for it."]}}